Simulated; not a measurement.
{"formula": "Zr2GaTe", "space_group": "Cmcm", "property": "electric field gradients and quadrupole couplings", "method": {"name": "r²SCAN+rVV10", "program": "dft", "known_error": "In our tests on 74 crystals, 83 quadrupole couplings of various elements lay typically 10% from the measured ones, and within 25% four times in five, though small ones can be far off."}, "notes": ["The gradients are for atoms at rest. Vzz is the tensor's principal value of largest size. A coupling is the size of eQVzz/h, for the isotope's tabulated quadrupole moment Q (Stone, IAEA, INDC(NDS)-0833, 2021). A site's number counts its element's sites in the structure's order.", "Spin–orbit coupling is left out, which can move the gradients at and beside Te. In our tests it moved some heavy elements' by next to nothing, and Bi's in Bi₂Se₃ by over half."], "caution": "Some of these results are doubtful; see the notes after them.", "structure": {"cell": {"a": 3.808, "b": 24.277, "c": 3.834}, "sites": [["Zr", "4c", 0, 0.0645, 0.25], ["Zr", "4c", 0, 0.3548, 0.25], ["Ga", "4c", 0, 0.4677, 0.25], ["Te", "4c", 0, 0.1915, 0.25]], "relaxed_in": "r²SCAN+rVV10", "starting_structure": "a guess, made by putting other elements into another crystal's structure, and relaxing or resizing it with learned potentials"}, "values": {"sites": {"Zr1": {"Vzz_1e21_V_per_m2": 2.78, "asymmetry": 0.21, "isotope": "91Zr", "quadrupole_coupling_size_MHz": 11.8, "highest_NQR_line_MHz": 3.52}, "Zr2": {"Vzz_1e21_V_per_m2": 0.89, "asymmetry": 0.49, "isotope": "91Zr", "quadrupole_coupling_size_MHz": 3.81, "highest_NQR_line_MHz": 1.09}, "Ga": {"Vzz_1e21_V_per_m2": 1.75, "asymmetry": 0.09, "Vzz_axis": "along c", "isotope": "69Ga", "quadrupole_coupling_size_MHz": 7.25, "highest_NQR_line_MHz": 3.63}, "Te": {"Vzz_1e21_V_per_m2": 7.82, "asymmetry": 0.04}}}, "ground_state": {"method": "r²SCAN+rVV10", "program": "dft", "energy_above_hull_meV_per_atom": 0, "magnetic_order": "none"}, "notes_on_the_results": {"notes": ["By Löwdin's projections, Ga's p orbital along the axis of Vzz holds 0.79 electrons, and the two across it 0.89 each on average. These counts move charge from anions to cations, so they compare only between sites with like neighbours, and to about 0.03 electron. In our tests an imbalance of under 0.2 electron followed the gradient poorly.", "At Zr1, Zr2 and Te, a coarser mesh of k-points may change the gradient by up to a quarter, or by 0.04 × 10²¹ V/m² where it is small."]}, "run_times": {"this_property": ["r²SCAN+rVV10 single point with electric field gradients, 2 runs (8 atoms): 16 s (1,512 k-points) and 26 s (2,700 k-points) on 16 vCPUs (AMD EPYC).", "r²SCAN+rVV10 single point (8 atoms, 640 k-points): 14 s on 16 vCPUs (AMD EPYC).", "Together these used 15 vCPU-minutes."]}}